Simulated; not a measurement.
{"formula": "La4Ge3S12", "space_group": "R3c", "property": "surface energy and band edges", "of": {"face": "(1 0 -1 0)", "terminations": ["S, with La at 0.66 Å beneath it as cut", "S, with La2S at 1.45 Å beneath it as cut"]}, "method": {"name": "r²SCAN on a slab", "program": "dft"}, "notes": ["The cut isn't flat, but goes round some atoms.", "The slab's two sides differ, so its energy and stress are their means, and any pair of numbers is in the order of the terminations.", "The slab is bare and stoichiometric. A learned potential (PET-OMat) chose its cut.", "The remaining notes are on the crystal's structure and ground state.", "The gap in r²SCAN is typically 20 to 30% too narrow, by our tests."], "caution": "Some of these results are doubtful; see the notes after them.", "structure": {"cell": {"a": 19.599, "c": 8.142}, "sites": [["La", "6a", 0, 0, 0], ["La", "18b", 0.0032, 0.2311, 0.2056], ["Ge", "18b", 0.1462, 0.4667, 0.3222], ["S", "18b", 0.0633, 0.3946, 0.5182], ["S", "18b", 0.0857, 0.2011, 0.501], ["S", "18b", 0.1242, 0.0606, 0.7506], ["S", "18b", 0.1539, 0.3794, 0.1645]], "relaxed_in": "r²SCAN", "starting_structure": "a calculated one from the Materials Project", "slab": {"atoms": 114, "thickness_A": 17.0, "surface_cell": {"a": 8.14, "b": 19.6, "gamma": 90.0}}}, "values": {"mean_surface_energy_J_per_m2": null, "ionisation_energy_eV": null, "electron_affinity_eV": null}, "ground_state": {"method": "r²SCAN", "program": "dft", "energy_above_hull_meV_per_atom": 0, "magnetic_order": "none"}, "notes_on_the_results": {"notes": ["As cut, the slab has an electric field inside, from a polar cut or from charge that passes between its sides, and it wasn't relaxed. Another termination of this face needn't have one. Such a field tilts a slab's levels, and makes its energy depend on its thickness. So its figures are unreliable, and none is given as a value.", "The cut breaks 11.3 La–S (2.90 to 3.43 Å) bonds per nm², besides 2.5 La–S (3.79 Å) contacts, for the two new faces together."], "on_the_method": {"known_error": "None applies, since it gives no value."}}, "run_times": {"this_property": ["The learned potential PET-OMat, first guess at the structure, which DFT may not use (38 atoms): 9 s on 4 vCPUs (AMD EPYC).", "The learned potential PET-OMat, screening and relaxations of candidate slabs, 6 runs: from 87 s (at most 128 atoms, 1 face) to 8.2 min (at most 128 atoms, 11 faces) on 16 vCPUs (AMD EPYC), summing to 22 min.", "r²SCAN relaxation in a fixed cell, 7 runs (cell with vacuum): from 40 s (76 atoms, 4 k-points, 5 steps) to 2.1 min (114 atoms, 4 k-points, 8 steps) on 16 vCPUs (AMD EPYC), summing to 9.5 min.", "r²SCAN single point, 30 runs: from 22 s (76 atoms, 4 k-points, cell with vacuum) to 8.1 min (114 atoms, 25 k-points, cell with vacuum) on 16 vCPUs (AMD EPYC), summing to 71 min.", "r²SCAN single point, 3 runs (38 atoms): from 44 s (16 k-points) to 58 s (18 k-points) on 4 vCPUs (AMD EPYC), summing to 2.6 min.", "r²SCAN single point (190 atoms, 15 k-points, cell with vacuum): 4.0 min on 32 vCPUs (AMD EPYC).", "r²SCAN single point with band energies, 4 runs: from 13 s (38 atoms, 3×3×3 k-mesh, bands at 1 k-point) to 5.1 min (114 atoms, 6 k-points, bands at 17 k-points, cell with vacuum) on 16 vCPUs (AMD EPYC), summing to 13 min.", "HSE06 single point with band energies (38 atoms, 3×3×3 k-mesh, bands at 2 k-points): 1.7 min on 32 vCPUs (AMD EPYC).", "HSE06 single point, 2 runs (76 atoms, cell with vacuum): 2.5 min (2 k-points) and 3.3 min (4 k-points) on 16 vCPUs (AMD EPYC).", "Together these used 36 vCPU-hours.", "These runs were for 10 cuts of its faces together."]}}